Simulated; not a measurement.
{"formula": "Au3Ga2", "space_group": "Pnma", "property": "orbital make-up of the electronic states", "method": {"name": "r²SCAN, with Löwdin's projections of the states", "program": "our DFT code", "known_error": "In our tests on 61 crystals, our DFT code and VASP agreed within 0.05 eV on a centre and 1 point on a share nine times in ten, but another choice of orbitals often changes a share by 10 to 60% of itself, and typically moves a centre by 0.1 eV, or by 0.3 for an early metal's d and 0.7 for a metal's p."}, "notes": ["Our DFT code projects the states on free atoms' orbitals, made orthogonal by Löwdin's method, and our own script averages over energy, so counts and shares are approximate.", "A shell's centre is the mean energy of the middle 80% of its filled states, over all its element's atoms, and its marks are the means around their 10% and 90% points. Its count includes its share of the bonds, so a formally empty shell has one too.", "Energies are from the Fermi level, and states are counted down to −12 eV, or −17 for Ga 4s and Ga 4p. A shell may have gaps between its marks, so its centre is a mean and needn't be a level. Weight in a distant band can pull a mark far out, and the centre too.", "Densities of states are of both spins, and are converged to about 5%, except beside narrow peaks and in dips. Those at the Fermi level are averaged over about 0.1 eV, so beside a steep edge they take in its tail.", "The rest of the states lies in shells that aren't named, such as most elements' outer s, or in no orbital, as between the atoms. Most metals' empty p shells aren't projected on, so their neighbours' counts and shares take in part of that weight.", "These states are calculated without spin–orbit coupling, which would split Au 5d."], "structure": {"cell": {"a": 12.16, "b": 3.686, "c": 8.049}, "sites": [["Au", "4c", 0.0194, 0.25, 0.1246], ["Au", "4c", 0.1571, 0.25, 0.4413], ["Au", "4c", 0.1697, 0.25, 0.8194], ["Ga", "4c", 0.236, 0.25, 0.129], ["Ga", "4c", 0.4875, 0.25, 0.8536]], "relaxed_in": "r²SCAN", "starting_structure": "a calculated one from the Alexandria database"}, "values": {"filled_shells": {"Au 5d": {"electrons_per_atom": 9.6, "centre_eV": -5.05, "lower_mark_eV": -6.6, "upper_mark_eV": -3.3}, "Ga 4s": {"electrons_per_atom": 1.4, "centre_eV": -6.64, "lower_mark_eV": -9.7, "upper_mark_eV": -1.3}, "Ga 4p": {"electrons_per_atom": 2.2, "centre_eV": -4.08, "lower_mark_eV": -8.0, "upper_mark_eV": -0.6}}, "states_at_the_fermi_level_per_eV_per_atom": 0.25, "mean_states_per_eV_per_atom_in_ranges_from_the_fermi_level": {"−1.5 to 0 eV": 0.3, "−0.3 to 0 eV": 0.27, "0 to 0.3 eV": 0.23, "0 to 1.5 eV": 0.27}, "shares_at_the_fermi_level_percent": {"Ga 4p": 49, "Au 5d": 17, "Ga 4s": 15, "the rest": 19}, "states_at_the_fermi_level_per_eV_per_atom_of_its_element": {"Au 5d": 0.069, "Ga 4s": 0.095, "Ga 4p": 0.3}}, "ground_state": {"method": "r²SCAN", "program": "our DFT code", "energy_above_hull_meV_per_atom": 0, "magnetic_order": "none"}, "notes_on_the_results": {"notes": ["Within 1.5 eV of the Fermi level the density of states, per eV and atom and averaged over about 0.1 eV, is highest (0.34) at −0.75 eV. Within 1.5 eV of the Fermi level it is lowest (0.23) at +0.30 eV."]}, "run_times": {"this_property": ["Our DFT code, r²SCAN single point with density of states (20 atoms, 150 k-points, 864-point k-mesh for the density of states): 1.7 min on 16 vCPUs (Intel Xeon)."]}}